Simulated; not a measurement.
{"formula": "Nb2Cr3Ru", "space_group": "P6_3/mmc", "property": "magnetic ground state among collinear orders", "method": {"name": "r²SCAN", "program": "dft", "known_error": "On metals of V to Ni other than oxides and halides in our tests, it told rightly whether a magnet has a net moment or is an antiferromagnet in 82 of 96, made strong magnets' net moments 14% too large on average, and gave moments to 13 of 22 that have no magnetic order. Its competing phases and elements may have used any of our builds. Put on one zero, their energies agreed within 0.13 meV per atom in nine of ten, but about one magnetic run in fifty ended in another state."}, "notes": ["The moments are spins alone, and a site's is that within a sphere whose radius is about 0.4 of its atom's shortest bond.", "r²SCAN puts the magnetic metals Cr, Fe and Co too low in energy beside many of their compounds, so one that has been made can seem unstable, most of all where that element is among its competing phases.", "Plain r²SCAN's moments in the antiferromagnetic metals that we tested were about right where the measured ones are large, but 1 to 2 μB too high where those are about 2 μB or less. Plain r²SCAN also gives moments, small or large, to many metals that have no magnetic order."], "caution": "Some of these results are doubtful; see the notes after them.", "values": {"magnetic_order": "antiferromagnetic", "kind_of_order_is_decided_in_this_method": true, "net_moment_μB_per_formula_unit": 0.0, "site_moments_μB": {"Nb": [0.03, -0.03], "Cr": [1.71, -1.71, 1.52, -1.52], "Ru": [0.09, -0.09]}, "list_of_orders": [{"order": "the ground state's order (spins opposed in 2/3 of the Cr–Cr pairs at 2.32 Å, 2/3 at 2.55 Å, 1/3 at 4.22 Å and 2/3 at 4.96 Å)", "energy_meV_per_magnetic_atom": -18.0}, {"order": "spins opposed in 2/3 of the Cr–Cr pairs at 2.32 Å, 2/3 at 2.55 Å, 2/3 at 4.22 Å and all at 4.96 Å (0.7 to 1.2 μB on Cr)", "energy_meV_per_magnetic_atom": -11.0}, {"order": "spins opposed in 2/3 of the Cr–Cr pairs at 2.32 Å, 2/3 at 2.55 Å, 2/3 at 4.22 Å and 2/3 at 4.96 Å (0.3 to 1.1 μB on Cr)", "energy_meV_per_magnetic_atom": -10.0}, {"order": "spins opposed in 2/3 of the Cr–Cr pairs at 2.32 Å, none at 2.55 Å, 2/3 at 4.22 Å and 1/3 at 4.96 Å (0.7 to 1.1 μB on Cr)", "energy_meV_per_magnetic_atom": -8.1}, {"order": "no moments", "energy_meV_per_magnetic_atom": 0}]}, "structure": {"cell": {"a": 4.933, "c": 8.264}, "sites": [["Nb", "4f", "1/3", "2/3", 0.0615], ["Cr", "6h", 0.827, 0.654, 0.25], ["Ru", "2a", 0, 0, 0]], "relaxed_in": "r²SCAN", "starting_structure": "a calculated one from the Alexandria database"}, "ground_state": {"method": "r²SCAN", "program": "dft", "energy_above_hull_meV_per_atom": 180}, "notes_on_the_results": {"notes": ["By their coarse meshes of k-points, the list's energies can be several meV off.", "Spins are opposed in 2/3 of the Cr–Cr pairs at 2.37 Å and in 2/3 at 2.56 Å.", "This is the lowest state found from 21 collinear starts. The list's distances and energies, per Cr, are from rougher runs with fewer k-points, on the structure relaxed from parallel spins. With the two compared states relaxed and with the full k-points, this state lies 33 meV per Cr below the state without moments. The list leaves out further states, from −3.9 up.", "In its magnetic order, a distortion strains the crystal by up to 1.1% and shifts atoms by up to 0.05 Å, which is averaged out in the structure that is given."]}}